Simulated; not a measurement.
{"formula": "Mg2RhGeSi", "space_group": "C2/m", "property": "optical response and colour of a metal", "method": {"name": "r²SCAN", "program": "dft", "known_error": "In our tests on 21 metals, its reflectance near 633 nm missed the measured one by 4 percentage points in the median, but by 19 to 28 in copper, TiN and AuAl₂, and in an earlier test by 38 in VN."}, "notes": ["The spectrum is that of independent particles, without local fields or spin–orbit coupling. The free electrons' damping isn't calculated, but taken as 0.1 eV. The transitions between bands are smeared by 0.1 eV, and their lifetimes, which would smooth peaks and dips, are left out.", "A reflectance is a flat surface's at normal incidence, and the colour is that of its mirror reflection in daylight. They and ε are means over polarisations. The film is free-standing and has that mean ε, and the sunlight is AM1.5G. The sphere is far smaller than the wavelength, and a value for a range is a mean over photon energy. The dip is the lowest clear local minimum from 390 to 750 nm, and its place is only rough.", "The lowest plasmon is taken as the first energy at which ε₁ rises through zero with an ε₂ under 2, or under 5 if that zero is sharp. The strongest peak of energy loss can lie far higher. Over 8 eV ε₁ often grazes zero, so the plasmon can be many eV wide, and another zero could have counted. Its energy hasn't been tested against measurement."], "values": {"unscreened_plasma_energy_of_free_electrons_eV": 4.01, "least_unscreened_plasma_energy_over_polarisations_eV": 2.96, "polarisation_of_plasmon_and_onset": "in the direction in which the crystal conducts best", "lowest_plasmon_eV": 16.8, "interband_onset_eV": null, "reflectance_percent": {"450 nm": 49, "550 nm": 44, "633 nm": 49, "650 nm": 50}, "permittivity_at_633_nm": {"ε1": 0.88, "ε2": 15}, "dip_in_reflectance": {"wavelength_nm": 530, "reflectance_percent": 44}, "interband_ε2": {"0.5 eV": 48, "0.75 eV": 40, "1 eV": 31, "1.25 eV": 24, "1.5 eV": 17, "2 eV": 14, "3 eV": 17, "5 eV": 7.5}, "colour_CIELAB": {"L*": 73, "a*": 5, "b*": -3, "C*": 6}, "sunlight_absorbed_by_an_opaque_piece_percent": 45, "daylight_through_a_10_nm_film_percent": 32, "width_of_hyperbolic_range_eV": 0.0, "absorption_of_a_small_sphere_in_water_um2_per_um3": {"400 to 700 nm": 14, "700 to 1350 nm": 6.4}, "mean_interband_ε2_from_800_to_2500_nm": 32}, "structure": {"cell": {"a": 9.854, "b": 4.044, "c": 9.63, "beta": 117.32}, "sites": [["Mg", "4i", 0.0019, 0, 0.1743], ["Mg", "4i", 0.1899, 0, 0.6146], ["Rh", "4i", 0.2702, 0, 0.1305], ["Ge", "4i", 0.4782, 0, 0.618], ["Si", "4i", 0.3636, 0, 0.9419]], "relaxed_in": "r²SCAN", "starting_structure": "a calculated one from the Open Quantum Materials Database"}, "ground_state": {"method": "r²SCAN", "program": "dft", "energy_above_hull_meV_per_atom": 34, "magnetic_order": "none"}, "notes_on_the_results": {"notes": ["The free electrons' plasma energy is 4.01 eV (5.4 along b, 3.3 at 6° from a and 3.0 nearly perpendicular to the ab plane). The plasmon is given for light polarised in the direction in which the crystal conducts best. That polarisation's ε₁ first rises through zero at 2.45 eV, but with an ε₂ of 12 that is too damped to count as a plasmon. The lowest zero that is sharp, or has little loss, is the plasmon at 16.80 eV.", "Up to 8 eV, the mean ε₂ of the transitions between bands has a local peak of 18 at 2.8 eV. For light polarised in the direction in which the crystal conducts best, the ε₂ of the transitions between bands is already over 1 at 0.3 eV, the lowest energy that is looked at, so no onset is given. A clear window, in which it stays under 1 just above the plasmon, is looked for only where the plasmon lies under 5 eV.", "At 633 nm, by axis, ε is −5.9 + 16i along b, 0.70 + 13i at 45° from a and 7.8 + 16i at 17° from c. Depending on the polarisation, the reflectance runs from 45 to 59%, a contrast of 14 points.", "The absorption of a small sphere of it in water has no strong, clear peak between 0.5 and 5 eV, but rises to 71 μm² per μm³ by 5 eV. The sphere's plasmon needs ε₁ near −3.5 and a small ε₂.", "From 0.51 eV to 2.45 eV, ε₁ is negative for one polarisation and positive for another, and that is the widest of several such stretches. But to count as hyperbolic it has to be larger in size than ε₂ in both, and no such range is 0.05 eV wide. Within that stretch it comes nearest at 1.64 eV, where ε is −7.4 + 17i along b and 6.6 + 15i at 19° from c."]}, "run_times": {"this_property": ["r²SCAN single point with independent-particle optics (10 atoms, 450 k-points, 117 bands, k·p interpolation between the k-points): 54 s on 16 vCPUs (AMD EPYC)."]}}